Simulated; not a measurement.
{"formula": "La2Ni4Ga5", "space_group": "Fmmm", "property": "Bader charges", "method": {"name": "r²SCAN, with Bader's analysis of the density", "program": "our DFT code", "known_error": "In our tests on over 100 crystals, our DFT code's and VASP's mean charges of an element differed by 0.01 e in the median, and by about 0.3 e at most, in perchlorates, where our DFT code's match a calculation with all the electrons."}, "notes": ["A Bader charge is not an oxidation state: in a salt it's usually smaller, and in an alloy it also counts how the atoms share the space.", "Our own script averages the atoms' charges, and gives any maximum of the density on a bond between two like atoms of a non-metal or metalloid to those atoms.", "Electrons between the atoms, as in an electride, count as an atom's unless the density has a maximum there."], "structure": {"cell": {"a": 5.331, "b": 9.355, "c": 15.126}, "sites": [["La", "8i", 0, 0, 0.363], ["Ni", "16m", 0, 0.1534, 0.1307], ["Ga", "4a", 0, 0, 0], ["Ga", "8e", 0.25, 0.25, 0], ["Ga", "8f", 0.25, 0.25, 0.25]], "relaxed_in": "r²SCAN", "starting_structure": "a calculated one from the Alexandria database"}, "values": {"mean_charges_e": {"La": 1.46, "Ni": -0.55, "Ga": -0.15}, "mean_basin_volumes_Å3": {"La": 21.6, "Ni": 15.7, "Ga": 16.6}}, "ground_state": {"method": "r²SCAN", "program": "our DFT code", "energy_above_hull_meV_per_atom": 55, "magnetic_order": "none"}, "run_times": {"this_property": ["Our DFT code, r²SCAN single point with Bader charges (11 atoms, 480 k-points): 46 s on 4 vCPUs (AMD EPYC)."]}}